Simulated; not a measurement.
{"formula": "Ba2YGaTe5", "space_group": "Cmc2_1", "property": "relaxed structure and ground state", "method": {"name": "LAK", "program": "VASP 6.6.1", "in_general": "The crystal is relaxed with density functional theory in VASP, a plane-wave PAW code, using LAK, a meta-GGA functional, with spin. DFT starts from a learned potential's guess (PET-MAD or PET-OMat) where that lies near the starting structure, and from the starting structure too where the guess goes far. A few collinear magnetic orders are tried wherever a moment survives, and the relaxation keeps the starting symmetry unless such an order lowers it. All this is at 0 K, for perfectly ordered crystals, without zero-point energy, spin–orbit coupling, a Hubbard U or long-range dispersion forces. VASP gives the energies, forces and stresses, and our own optimiser moves the atoms and the cell, with the stress corrected for the finite cutoff.", "caveats": ["Spin–orbit coupling, which is left out, may narrow this gap. In our tests on 257 tellurides, pooled over methods from PBE and r²SCAN to hybrids and G₀W₀, it took 0.2 eV off the gap in the median, and up to 0.6."]}, "structure": {"cell": {"a": 4.552, "b": 20.892, "c": 14.49}, "sites": [["Ba", "4a", 0, 0.1203, 0], ["Ba", "4a", 0, 0.1266, 0.3616], ["Y", "4a", 0, 0.2052, 0.6586], ["Ga", "4a", 0, 0.4392, 0.254], ["Te", "4a", 0, 0.0477, 0.6467], ["Te", "4a", 0, 0.2938, 0.0142], ["Te", "4a", 0, 0.315, 0.3106], ["Te", "4a", 0, 0.3502, 0.6789], ["Te", "4a", 0, 0.4999, 0.9117]], "relaxed_in": "LAK", "starting_structure": "a measured one from the Crystallography Open Database", "before_relaxation": {"space_group": "Cmc2_1", "cell": {"a": 4.441, "b": 20.035, "c": 14.053}, "sites": [["Ba", "4a", 0, 0.1209, 0], ["Ba", "4a", 0, 0.1275, 0.3618], ["Y", "4a", 0, 0.2049, 0.6622], ["Ga", "4a", 0, 0.4413, 0.2583], ["Te", "4a", 0, 0.0449, 0.6501], ["Te", "4a", 0, 0.296, 0.0171], ["Te", "4a", 0, 0.3128, 0.3164], ["Te", "4a", 0, 0.3527, 0.6797], ["Te", "4a", 0, 0.4982, 0.919]]}}, "values": {"volume_Å3_per_atom": 38.28, "density_g_per_cm3": 5.16, "formation_energy_eV_per_atom": -1.45, "band_gap_eV": 0.93, "least_direct_gap_eV": 0.93, "magnetic_order": "none"}, "measured": ["Measured at 153 K: a = 4.441 Å, b = 20.035 Å and c = 14.053 Å (Yin et al., Inorganic Chemistry, 2012; COD 4330899). The relaxed volume is 10.2% larger. In the measured cell, the relaxed fractional coordinates put every atom within 0.07 Å of its measured place."], "notes_on_the_results": {"notes": ["Relaxed Ba₂YGaTe₅: space group Cmc2_1, 18 atoms in the primitive cell, 38.28 Å³ per atom, 5.16 g/cm³", "Neighbours: Ba1 has 8 Te at 3.50 to 4.10 Å. Ba2 has 7 Te at 3.53 to 4.00 Å [1 more Te at 4.45 Å]. Y has 6 Te at 3.04 to 3.29 Å [YTe₆ octahedron, angles 85 to 95°]. Ga has 4 Te (1 at 2.62, 1 at 2.72 and 2 at 2.77 Å) [GaTe₄ tetrahedron, angles 102 to 116°]. Te1 has 2 Ga at 2.77 Å (111° apart), 1 Y at 3.29 Å and 1 Ba at 4.10 Å. Te2 has 2 Y at 3.09 Å (95° apart) and 3 Ba (2 at 3.58 and 1 at 3.63 Å). Te3 has 1 Ga at 2.72 Å, 2 Y at 3.20 Å and 3 Ba (2 at 3.81 and 1 at 4.00 Å). Te4 has 1 Y at 3.04 Å and 4 Ba (2 at 3.50 and 2 at 3.53 Å). Te5 has 1 Ga at 2.62 Å and 4 Ba (2 at 3.56 and 2 at 3.63 Å).", "Formation energy: −1.450 eV per atom, from bcc Ba (space group Im-3m), hcp Y (space group P6_3/mmc, ferromagnetic in LAK, unlike the real metal), α-Ga (space group Cmce) and trigonal Te (space group P3_121).", "Magnetism: no moments survive from a start with parallel spins.", "Band gap (LAK): 0.93 eV, direct, at Γ. Spin–orbit coupling, which is left out, may narrow this gap. In our tests on 257 tellurides, pooled over methods from PBE and r²SCAN to hybrids and G₀W₀, it took 0.2 eV off the gap in the median, and up to 0.6."]}, "run_times": {"this_calculation": ["VASP, LAK single point (18 atoms, 10 k-points, spin-polarised, light settings): 13 min on 4 vCPUs (AMD EPYC).", "VASP, LAK single point (18 atoms, 40 k-points): 7.6 min on 16 vCPUs (AMD EPYC).", "The learned potential PET-OMat, finite-difference Hessian to precondition DFT's relaxation, 2 runs (18 atoms): 10 to 13 s each on 4 vCPUs (Intel Xeon).", "VASP, LAK relaxation, 2 runs (18 atoms): 69 min (20 k-points, 15 steps) and 94 min (40 k-points, 17 steps) on 16 vCPUs (AMD EPYC).", "VASP, LAK single point with band energies (18 atoms, 40 k-points, bands at 82 k-points): 28 min on 16 vCPUs (AMD EPYC).", "Together these used 54 vCPU-hours."]}}